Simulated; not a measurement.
{"subject": "A step of wet etching: the Ti–N bond of Ti(OH)₃–NHTi(OH)₃, attacked in water by water, with 3 further water molecules", "context": "The cluster is a free molecule that stands for one site of the oxidised surface of a nitride of Ti, with no lattice to hold it. A metal starts with at most four neighbours here, fewer than it has in many solids, and so may react far more easily than its film. Its levels include its uptake of water, which is taken to be fast, so they aren't like for like with a nonmetal's. It can take up only the case's own few waters, which it shares with any second metal, so it may still have too few. The etchant is met in rinses and every aqueous bath. Clusters and etchants are crossed systematically, so this needn't be a workable etch, and one step's rate isn't a film's etch rate.", "cluster_smiles": "[OH][Ti]([OH])([OH])[NH:2][Ti:1]([OH])([OH])[OH]", "etchant_smiles": "[OH2:3]", "numbered_atoms": "1 is the centre, 2 leaves it, and 3 or an atom like it attacks. Protons on N, O, S and halogens are free to move, so the names are of the starting forms.", "total_charge": 0, "method": {"search": "A learned potential (OrbMol-v2), with a correction for the solvent that we fitted to DFT, searched at random for the complexes, intermediates and saddles, with protons passing directly or by way of the other molecules. It kept only paths on which the named etchant breaks the named bond, though a water may bind the centre too, and which leave the cluster's other bonds whole. So an attack by another of the molecules, on another bond or on a capping group may be faster. It also left out structures with a further bridge to a metal, which can be much lower. Most of that search ran on a quicker network that we taught to copy the potential, which then refined the lowest. A second search tried more of the waters on each metal, and other ways of sharing them and their protons, at the minima and saddles of the likelier paths, and a third did so again at those that then seemed to decide the barrier. DFT converged those that seemed clearly lower, and ωB97M-V chose among them. B3LYP-D4 binds each of a metal's ligands about 10 kJ/mol more weakly than ωB97M-V. That, and its liking for H₃O⁺, were then allowed for in choosing those forms, the paths and the side wells. All structures are closed shells, so no path by way of radicals, or of the solid's own electrons and holes, was searched.", "structures_and_vibrations": "B3LYP-D4 in PySCF, in a C-PCM continuum of water with SMD's radii (but at least 2 Å for metals), then converged the lowest candidates, followed each saddle downhill to both its ends by relaxations in short steps, and gave the vibrations, by differences of its forces. Its basis is def2-SVP on H to F, and def2-TZVP on heavier atoms without the main groups' f functions, with diffuse functions on N, chalcogens and halogens. Every structure, vibration and energy here is from DFT or beyond. ", "energies": "Final energies are single points by PySCF, in the def2-TZVPD basis with density fitting, in SMD's continuum of water at 25 °C, with SMD18's radii for Br and I and at least 2 Å for each metal. Elements past Kr have def2's scalar-relativistic core potentials, and there is no other relativity, no spin–orbit coupling and no counterpoise correction. The second continuum is C-PCM, with 1.2 times the van der Waals radii (1.32 Å for H, and at least 2.4 Å for metals) and no surface tensions. The values in a vacuum are on the same structures. There most ions with two or more negative charges don't bind their last electrons, which only the basis holds in. CCSD(T) is a composite estimate of its basis limit in a vacuum, with ωB97M-V's solvation energy added: Hartree–Fock in quadruple zeta, MP2's correlation extrapolated from triple and quadruple zeta (both by PySCF), and Psi4's DLPNO-CCSD(T) less its local MP2 in triple zeta, with its normal cut-offs, but for a tight one on pairs and looser ones on triples. The bases are jun-cc-pV(n+d)Z for H, B to F and Al to Cl, cc-pwCVnZ for the d block, and aug-cc-pwCVnZ less its highest diffuse shell for the heavier p block, with core potentials from Cu on. The d block's outer cores and the heavier p block's d shells are correlated, and other cores are frozen. On 14 small reactions of ours, the local approximation was 0.014 eV (0.6% of their mean size) from canonical CCSD(T) on average, and at most 0.04 eV (3%), and bound every complex a little too weakly.", "charges_and_bond_orders": "Charges, Wiberg's bond orders (both in intrinsic atomic orbitals) and frontier levels are ωB97M-V's in SMD. Atoms are numbered by their lines in that point's own structure, and angles are in degrees.", "free_energies": "A free energy adds to each method's energy the zero-point and thermal terms of a rigid rotor and harmonic oscillator, with Grimme's free-rotor entropy for soft modes, at 1 mol/L. Each state is the lowest arrangement that was found for it, with no symmetry number or entropy of conformers, so values are for one bond. Changes of conformer and of hydrogen bonds, the moves of protons away from an intermediate's centre or within the reactants' and products' complexes, and a metal's uptake of water are all taken to be fast.", "barriers_and_rates": "The barrier is the largest rise in free energy along the path, from the separate reactants, their complex, or any intermediate that is reached before that rise's top. B3LYP-D4, with estimated thermal terms, judges which minima off the path are so reached. But where such a minimum seemed deep enough to raise the barrier, and its way in lay within about 30 kJ/mol of that top, ωB97M-V at 25 °C settles it for all methods. Every method's barrier is along the path that is lowest by ωB97M-V, which needn't be its own lowest. Rates are Eyring's, with no tunnelling or recrossing. The continuum is that of pure water at 25 °C at every temperature, which is a rough stand-in for a hot or concentrated bath, and its own entropy is counted in the energy. Bringing molecules together costs a gas's entropy here, so a barrier from the separate reactants probably grows too fast with temperature, by roughly 15 kJ/mol in 100 K, and these rates give no reliable activation energy."}, "known_errors": "These calculations missed their check against measurements, in every method. On 31 measured rates of molecules in water, ωB97M-V's barriers are 13 kJ/mol (17%) off on average, which is over a hundredfold in rate. It orders 49 of 53 clearly different pairs of molecules' rates rightly, but its differences are about as far off as the measured ones are large. Against 19 etch rates of Si, Ge and their compounds, each taken as one site's barrier, it's 27 kJ/mol (30%) off, and orders only 16 of 21 clear pairs rightly, so it doesn't predict selectivities. Its 22 activation energies are 30 kJ/mol (51%) too low on average. No molecule tested an oxidation, fluoride's attack on Si, or any bond of Si or Ge but Si–O, and nothing tested HfO₂, ZrO₂, a low-k film or any III–V compound but AlN. For metals, ωB97M-V's barriers are 15 kJ/mol (29%) too low on average for eight exchanges on dissolved Al and Ga. Against nine etch rates of metals' oxides they are 44 (54%) too low, and order only 8 of 14 clear pairs rightly. In our own tests, three new searches in place of the one, with an earlier and less thorough way of following them up, moved 102 barriers by 4 kJ/mol (6%) on average, 13 of them by over 10, and by at most 26. Converging and vibrating the structures again in a triple-zeta basis on every atom moved 21 smaller cases' barriers by 1.2 kJ/mol (1.4%) on average, and by at most 4. The forces leave out the grid's response. Adding it, on a finer grid, moved 34 structures' free energies by 0.3 kJ/mol on average (0.4% of a typical barrier), and by at most 3.", "separate_reactants": {"about": "The zero of every level is the cluster alone at 1 mol/L, and the etchant together with its waters at 13.8 mol/L, which is pure water's 55.3 shared among such clusters, each in the continuum. The cluster's form has NH₂(Ti)(Ti) and O(Ti) in place of the named form's NH(Ti)(Ti) and OH(Ti), since none was found that is clearly lower by ωB97M-V. Its metal has taken up no more water there, so the other levels include any that it then binds.", "cluster": {"centre": "Ti6", "centre's_charge": 1.41, "centre's_neighbours": [{"atoms": "Ti6–N5", "group": "NH₂(Ti), which leaves", "length_ang": 2.113, "bond_order": 0.47, "charge": -0.95, "hydrogen_bonds_accepted": 0}, {"atoms": "Ti6–O7", "group": "OH", "length_ang": 1.856, "bond_order": 0.87, "charge": -0.85, "hydrogen_bonds_accepted": 0, "angle_from_the_leaving_atom": 108}, {"atoms": "Ti6–O8", "group": "O", "length_ang": 1.656, "bond_order": 1.83, "charge": -0.77, "hydrogen_bonds_accepted": 0, "angle_from_the_leaving_atom": 107}, {"atoms": "Ti6–O9", "group": "OH", "length_ang": 1.886, "bond_order": 0.77, "charge": -0.84, "hydrogen_bonds_accepted": 1, "angle_from_the_leaving_atom": 105}], "highest_filled_eV": -11.114, "lowest_empty_eV": 0.473}, "etchant_with_its_waters": {"molecules": "4 H₂O", "highest_filled_eV": -11.552}}, "mechanism": "hydrolysis, in which the metal's uptake of water isn't counted as a step of its own", "lowest_path_found": [{"point": "the reactants' complex", "molecules": "Ti₂H₁₁NO₈ + 2 H₂O", "free_energy_at_25_C_kJ_per_mol": {"ωB97M-V": -21.1, "PBE0-D3(BJ)": -17.1, "r²SCAN-D4": -28.9, "LC-ωPBE-D3(BJ)": -16.6, "ωB97M-V in C-PCM": -30.3}, "energy_without_thermal_terms_by_ωB97M-V_kJ_per_mol": -92.7, "centre": "Ti6", "centre's_charge": 1.39, "centre's_neighbours": [{"atoms": "Ti6–N5", "group": "NH₂(Ti), which leaves", "length_ang": 2.167, "bond_order": 0.43, "charge": -0.95, "hydrogen_bonds_accepted": 0}, {"atoms": "Ti6–O7", "group": "OH", "length_ang": 1.924, "bond_order": 0.69, "charge": -0.85, "hydrogen_bonds_accepted": 1, "angle_from_the_leaving_atom": 133}, {"atoms": "Ti6–O9", "group": "O", "length_ang": 1.656, "bond_order": 1.87, "charge": -0.74, "hydrogen_bonds_accepted": 0, "angle_from_the_leaving_atom": 112}, {"atoms": "Ti6–O10", "group": "OH", "length_ang": 1.933, "bond_order": 0.69, "charge": -0.84, "hydrogen_bonds_accepted": 1, "angle_from_the_leaving_atom": 86}, {"atoms": "Ti6–O13", "group": "OH₂", "length_ang": 2.209, "bond_order": 0.28, "charge": -0.73, "hydrogen_bonds_accepted": 0, "angle_from_the_leaving_atom": 81}]}, {"point": "saddle 1", "what": "Between the two ends of its descents, Ti6–N5 breaks.", "unstable_mode_per_cm": "76i", "that_mode_mostly_changes": ["N5–Ti6"], "free_energy_at_25_C_kJ_per_mol": {"ωB97M-V": -7.3, "PBE0-D3(BJ)": 5.6, "r²SCAN-D4": -14.4, "LC-ωPBE-D3(BJ)": 5.3, "ωB97M-V in C-PCM": -22.5}, "energy_without_thermal_terms_by_ωB97M-V_kJ_per_mol": -58.5, "centre": "Ti6", "centre's_charge": 1.51, "centre's_neighbours": [{"atoms": "Ti6–N5", "group": "NH₂(Ti), which leaves", "length_ang": 3.11, "bond_order": 0.06, "charge": -0.92, "hydrogen_bonds_accepted": 0}, {"atoms": "Ti6–O7", "group": "OH", "length_ang": 1.846, "bond_order": 0.94, "charge": -0.8, "hydrogen_bonds_accepted": 0, "angle_from_the_leaving_atom": 81}, {"atoms": "Ti6–O8", "group": "OH", "length_ang": 1.922, "bond_order": 0.69, "charge": -0.84, "hydrogen_bonds_accepted": 1, "angle_from_the_leaving_atom": 73}, {"atoms": "Ti6–O9", "group": "OH", "length_ang": 1.835, "bond_order": 0.96, "charge": -0.79, "hydrogen_bonds_accepted": 0, "angle_from_the_leaving_atom": 178}, {"atoms": "Ti6–O10", "group": "OH", "length_ang": 1.848, "bond_order": 0.92, "charge": -0.8, "hydrogen_bonds_accepted": 0, "angle_from_the_leaving_atom": 73}, {"atoms": "Ti6–O13", "group": "OH₂", "length_ang": 2.188, "bond_order": 0.29, "charge": -0.74, "hydrogen_bonds_accepted": 0, "angle_from_the_leaving_atom": 91}]}, {"point": "the products' complex", "molecules": "TiH₉NO₅ + TiH₆O₅", "free_energy_at_25_C_kJ_per_mol": {"ωB97M-V": -84.9, "PBE0-D3(BJ)": -67.4, "r²SCAN-D4": -89.5, "LC-ωPBE-D3(BJ)": -77.8, "ωB97M-V in C-PCM": -96.5}, "energy_without_thermal_terms_by_ωB97M-V_kJ_per_mol": -143.8, "centre": "Ti6", "centre's_charge": 1.54, "centre's_neighbours": [{"atoms": "Ti6–N5", "group": "NH₃(Ti), which leaves", "length_ang": 5.94, "bond_order": 0, "charge": -0.8, "hydrogen_bonds_accepted": 0}, {"atoms": "Ti6–O7", "group": "OH", "length_ang": 1.876, "bond_order": 0.8, "charge": -0.81, "hydrogen_bonds_accepted": 1}, {"atoms": "Ti6–O8", "group": "OH", "length_ang": 1.839, "bond_order": 0.93, "charge": -0.81, "hydrogen_bonds_accepted": 0}, {"atoms": "Ti6–O9", "group": "OH", "length_ang": 1.822, "bond_order": 1.01, "charge": -0.77, "hydrogen_bonds_accepted": 0}, {"atoms": "Ti6–O10", "group": "OH₂", "length_ang": 2.168, "bond_order": 0.3, "charge": -0.75, "hydrogen_bonds_accepted": 0}, {"atoms": "Ti6–O11", "group": "OH", "length_ang": 1.886, "bond_order": 0.76, "charge": -0.82, "hydrogen_bonds_accepted": 1}]}], "barrier": {"at_25_C_kJ_per_mol": {"ωB97M-V": 13.8, "PBE0-D3(BJ)": 22.7, "r²SCAN-D4": 14.5, "LC-ωPBE-D3(BJ)": 21.9, "ωB97M-V in C-PCM": 7.9}, "range_over_the_methods_kJ_per_mol": 14.8, "that_range_as_percent_of_ωB97M-V's_barrier": 107, "by_ωB97M-V_it_runs": "from the reactants' complex to saddle 1", "its_parts_by_ωB97M-V_kJ_per_mol": {"energy_in_a_vacuum": 36.7, "the_continuum": -2.5, "zero_point_energy": -15.2, "thermal_enthalpy": 4.7, "minus_T_times_entropy": -9.8}, "the_same_rise_by_the_structures'_B3LYP-D4_kJ_per_mol": 27.8}, "rates": [{"celsius": 25, "barrier_by_ωB97M-V_kJ_per_mol": 13.8, "log10_of_the_rate_per_second_in_pure_water": {"ωB97M-V": 10.4, "PBE0-D3(BJ)": 8.8, "r²SCAN-D4": 10.3, "LC-ωPBE-D3(BJ)": 9.0, "ωB97M-V in C-PCM": 11.4}}, {"celsius": 80, "barrier_by_ωB97M-V_kJ_per_mol": 12.2, "log10_of_the_rate_per_second_in_pure_water": {"ωB97M-V": 11.1, "PBE0-D3(BJ)": 9.8, "r²SCAN-D4": 11.0, "LC-ωPBE-D3(BJ)": 9.9, "ωB97M-V in C-PCM": 11.9}}, {"celsius": 160, "barrier_by_ωB97M-V_kJ_per_mol": 15.1, "log10_of_the_rate_per_second_in_pure_water": {"ωB97M-V": 11.1, "PBE0-D3(BJ)": 9.6, "r²SCAN-D4": 11.7, "LC-ωPBE-D3(BJ)": 9.6, "ωB97M-V in C-PCM": 12.5}}], "net_reaction": {"about": "That bond's reaction with the neutral reagent, between separate molecules in the continuum with no explicit water, each at 1 mol/L but for water, which is pure. The form of [OH][Ti]([OH])([OH])[NH][Ti]([OH])([OH])[OH] that is used has NH₂(Ti)(Ti) and O(Ti) in place of the named form's NH(Ti)(Ti) and OH(Ti), since none was found that is clearly lower by ωB97M-V. The form of [NH2][Ti]([OH])([OH])[OH] that is used has NH₃(Ti) and O(Ti) in place of the named form's NH₂(Ti) and OH(Ti), since none was found that is clearly lower by ωB97M-V. Against eight measured equilibria, ωB97M-V's net reactions are 28 kJ/mol (109%) too favourable for the four in which HF replaces a borate's OH, and 6 (47%) off on average for the rest.", "smiles": "O + [OH][Ti]([OH])([OH])[NH][Ti]([OH])([OH])[OH] >> [NH2][Ti]([OH])([OH])[OH] + [OH][Ti]([OH])([OH])[OH]", "free_energy_at_25_C_kJ_per_mol": {"ωB97M-V": -76.1, "PBE0-D3(BJ)": -71.9, "r²SCAN-D4": -77.0, "LC-ωPBE-D3(BJ)": -73.9, "CCSD(T)": -69.2, "ωB97M-V in C-PCM": -82.9}, "energy_without_thermal_terms_by_ωB97M-V_kJ_per_mol": -48.1}, "starts_in_the_search": 12552, "series": ["M(OH)₃–NHM(OH)₃, in which what changes is the element M", "Ti(OH)₂–NHTi(OH)₃, with OH or OOH on the centre, in which what changes is the number of OOH groups on the centre", "Ti(OH)₃–NHTi(OH)₃ with each etchant"], "structures_ang": {"the separate cluster": ["O -1.784 1.946 2.010", "Ti -0.697 1.406 0.672", "O -1.638 1.159 -0.832", "O 0.791 2.394 0.496", "N 0.000 -0.473 1.007", "Ti 0.756 -1.476 -0.692", "O 0.204 -3.247 -0.620", "O 2.405 -1.331 -0.642", "O 0.018 -0.562 -2.168", "H -1.512 2.512 2.752", "H -1.165 0.615 -1.519", "H 1.281 2.616 -0.314", "H 0.718 -0.446 1.741", "H 0.811 -3.989 -0.480", "H -0.771 -1.042 1.382", "H 0.583 -0.082 -2.792"], "the reactants' complex": ["O 1.665 1.064 -2.311", "Ti -0.134 -0.243 -1.943", "O -1.328 -1.526 -1.499", "O -0.935 1.256 -1.323", "N 1.271 -0.966 -0.600", "Ti 1.459 0.135 1.258", "O 0.225 1.217 2.261", "O -2.333 -1.411 1.025", "O 2.750 -0.381 2.158", "O 2.181 1.569 0.183", "O -0.094 -0.496 -3.768", "O -2.154 1.258 1.097", "O 0.178 -1.523 1.958", "H 2.199 -0.942 -1.036", "H 0.158 1.073 3.216", "H -1.487 1.282 -0.499", "H 1.075 -1.949 -0.401", "H 0.409 0.077 -4.368", "H -2.481 -0.435 1.120", "H -3.085 -1.857 1.443", "H 3.094 1.836 0.364", "H 1.945 1.391 -1.397", "H -0.767 -1.550 1.648", "H -1.772 -1.597 -0.618", "H -1.295 1.320 1.613", "H -2.734 1.963 1.421", "H 1.461 1.855 -2.835", "H 0.528 -2.419 1.835"], "saddle 1": ["O 1.105 0.473 -1.107", "Ti 1.622 0.146 0.992", "O 1.693 -1.675 0.383", "O 3.012 1.303 0.664", "N -0.140 0.849 1.278", "Ti -2.153 -1.098 -0.073", "O -3.344 0.161 0.564", "O -1.479 0.074 -1.438", "O -3.312 -2.291 -0.849", "O -1.665 -1.843 1.547", "O 2.353 2.877 -1.598", "O 1.957 -0.235 2.753", "O -0.501 -2.292 -0.864", "H -0.617 1.451 0.608", "H 1.905 -2.338 1.057", "H -1.948 0.916 -1.542", "H 0.376 -2.104 -0.392", "H -3.753 0.834 -0.002", "H 0.130 0.357 -1.312", "H -4.221 -2.032 -1.065", "H 2.973 1.960 -0.062", "H -0.865 -1.544 2.007", "H -0.536 0.979 2.208", "H 2.920 3.007 -2.376", "H 1.905 3.727 -1.464", "H 1.522 -0.882 3.329", "H -0.328 -2.131 -1.805", "H 1.387 1.352 -1.441"], "the products' complex": ["O 0.788 -3.139 1.650", "Ti 0.643 -1.485 1.621", "O 0.905 -1.226 -0.584", "O 0.751 -0.991 3.449", "N 2.843 -1.069 1.413", "Ti -1.441 1.245 -1.989", "O -0.177 2.133 -0.926", "O -3.042 2.090 -2.311", "O -0.682 1.610 -3.605", "O -2.294 0.695 -0.073", "O -1.260 -0.631 -2.073", "O -1.254 -1.217 1.255", "O 0.554 1.010 1.431", "H 3.273 -1.535 0.611", "H 0.071 -1.047 -1.098", "H 0.950 -1.687 4.091", "H 3.336 -1.402 2.245", "H 0.527 2.619 -1.383", "H -3.803 2.001 -1.717", "H 0.193 1.373 -3.949", "H -1.038 -0.998 -2.943", "H -2.432 1.426 0.548", "H 1.534 -0.554 -0.886", "H 1.315 1.503 1.769", "H -1.778 -2.017 1.102", "H 3.055 -0.071 1.327", "H -1.864 -0.067 0.465", "H 0.327 1.429 0.563"]}, "run_times": ["search by a learned potential (OrbMol-v2) plus a model of solvation (28 atoms): 657 s on 32 vCPUs (Intel Xeon).", "convergence of saddles, with the descents to their ends, by B3LYP-D4 in C-PCM water, in PySCF, 2 runs (28 atoms): 790 to 1,382 s each on 16 vCPUs (AMD EPYC, Intel Xeon).", "relaxation of the lowest candidates by B3LYP-D4 in C-PCM water, in PySCF, 5 runs (28 atoms): 448 to 771 s each on 16 vCPUs (AMD EPYC, Intel Xeon).", "search by a learned potential (OrbMol-v2) plus a model of solvation, 9 runs (10 to 28 atoms): 38 to 900 s each on 16 vCPUs (AMD EPYC, Intel Xeon).", "vibrations by B3LYP-D4 in C-PCM water, in PySCF, 4 runs (28 atoms): 868 to 1,740 s each on 32 vCPUs (AMD EPYC, Intel Xeon).", "def2-TZVPD single points in PySCF, in four functionals in SMD water, and in ωB97M-V also in C-PCM and a vacuum, 6 runs (28 atoms): 845 to 1,166 s each on 8 vCPUs (AMD EPYC, Intel Xeon).", "relaxation of the lowest candidates by B3LYP-D4 in C-PCM water, in PySCF, 2 runs (16 atoms): 279 to 288 s each on 8 vCPUs (AMD EPYC).", "vibrations by B3LYP-D4 in C-PCM water, in PySCF, 2 runs (16 atoms): 328 to 346 s each on 16 vCPUs (AMD EPYC).", "def2-TZVPD single points in PySCF, in four functionals in SMD water, and in ωB97M-V also in C-PCM and a vacuum, 6 runs (3 to 16 atoms): 18 to 604 s each on 4 vCPUs (AMD EPYC).", "relaxation of the lowest candidates by B3LYP-D4 in C-PCM water, in PySCF, 4 runs (3 to 12 atoms): 17 to 163 s each on 4 vCPUs (AMD EPYC).", "vibrations by B3LYP-D4 in C-PCM water, in PySCF, 4 runs (3 to 12 atoms): 7 to 235 s each on 4 vCPUs (AMD EPYC, Intel Xeon).", "search by a learned potential (OrbMol-v2) plus a model of solvation, 3 runs (3 to 10 atoms): 10 to 238 s each on 4 vCPUs (AMD EPYC, Intel Xeon)."]}